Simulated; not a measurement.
{"formula": "Ca2Ir3CuGe4", "space_group": "P-4m2", "property": "plasma frequency and Fermi velocity", "method": {"name": "r²SCAN", "program": "The DFT code and BoltzTraP2 26.3.1", "known_error": "In our tests on 28 metals, its plasma frequencies missed the measured ones by 13% in the median and were mostly too high, most of all in the magnets Fe and FeSn, at 1.7 and 2.6 times the measured."}, "notes": ["BoltzTraP2 interpolated the bands from 720 irreducible k-points. The sums over the Fermi surface are at 300 K, without spin–orbit coupling. The plasma frequency is Drude's, unscreened. All electrons are taken to have one mean free path λ, which isn't calculated. Correlations that make electrons heavier are left out."], "values": {"plasma_frequency_eV": 4.14, "rms_fermi_velocity_1e5_m_per_s": 4.74, "resistivity_times_mean_free_path_1e-16_ohm_m2": 14.5, "lowest_plasma_frequency_eV": 2.74, "highest_plasma_frequency_eV": 4.69, "resistivity_times_mean_free_path_along_best_axis_1e-16_ohm_m2": 11.6, "resistivity_times_mean_free_path_along_worst_axis_1e-16_ohm_m2": 27.9}, "structure": {"cell": {"a": 4.207, "c": 10.141}, "sites": [["Ca", "2g", 0, 0.5, 0.2509], ["Ir", "1a", 0, 0, 0], ["Ir", "2g", 0, 0.5, 0.6293], ["Cu", "1b", 0.5, 0.5, 0], ["Ge", "1c", 0.5, 0.5, 0.5], ["Ge", "1d", 0, 0, 0.5], ["Ge", "2g", 0, 0.5, 0.8713]], "relaxed_in": "r²SCAN", "starting_structure": "a calculated one from the Alexandria database"}, "ground_state": {"method": "r²SCAN", "program": "dft", "energy_above_hull_meV_per_atom": 82, "magnetic_order": "none"}, "notes_on_the_results": {"notes": ["The plasma frequency is 4.69 eV in the ab plane and 2.74 along c, with a root mean square of 4.14. On their own k-mesh, these sums have 0.52 states per eV and atom at the Fermi level.", "The resistivity times λ is 11.6 × 10⁻¹⁶ Ω m² in the ab plane and 27.9 along c, with a harmonic mean of 14.5."]}, "run_times": {"this_property": ["r²SCAN single point with band energies (10 atoms, 256 k-points, bands at 50 k-points): 55 s on 4 vCPUs (Intel Xeon).", "r²SCAN single point with band energies, 6 runs (10 atoms, 256 k-points): from 13 s (bands at 126 k-points) to 68 s (bands at 320 k-points) on 16 vCPUs, summing to 4.0 min.", "BoltzTraP2, band interpolation and Boltzmann transport, 4 runs (10 atoms, 8 bands): from 3 s (50 irreducible k-points) to 7 s (720 irreducible k-points) on 4 vCPUs (AMD EPYC), summing to 17 s.", "Together these used 69 vCPU-minutes."]}}